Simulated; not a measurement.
{"material": "amorphous SiO₂/largely crystalline HfO₂ with an oxide layer of 75% Y and 25% W", "family": "dipole layers between amorphous silica and largely crystalline hafnia", "design": {"dopant": "Y", "codopant": "W", "share": 25}, "added_cations_1e14_per_cm2": {"W": 1.81, "Y": 5.44}, "method": "Learned potentials made this structure. NEP89 quenched the two films, and PET-MAD relaxed them, and then, with every mass set to 25 u, melted the middle of the stack at 5000 K, held it at 3200 K for 4.5 ps, cooled it to 1400 K in 9 ps and then to 100 K, and relaxed it. r²SCAN at 500 eV (PAW, Γ point, dipole correction) then relaxed it for up to 12 steps, towards 0.12 eV/Å. Atoms tagged 0 stayed where the potentials put them, and those tagged 2 moved as one body. The undoped stacks' and crystalline oxides' values were calculated beforehand in the DFT code, with the same PAW files. A threshold shift is the vacuum step of a blank, which is the same stack with a layer of HfO₂, less this stack's.", "check_against_measurements": "This method missed its check: for six elements, differences between mean shifts were 0.32 V off, where 0.25 was allowed and predicting no change gives 0.44. That supports a large change's direction, and not its size. The other quantities are unchecked. No measured shift was compared for W. Measured with Y alone, in other stacks: −0.14 V for 0.1 nm of its oxide, and −0.22 V for 0.7 nm (Zheng et al., IEEE Transactions on Electron Devices, 2022).", "limits": "There is no silicon channel, gate metal or fixed charge, and the layer was put at the interface by hand. The potentials have no explicit long-range electrostatics. PET-MAD's energies favour large dipoles more than r²SCAN's do, so it probably exaggerates differences between layers. The slab's free faces can set its gap. The melt's height is fixed by an assumed volume for each oxide, which the added thickness mostly repeats.", "note": "This is one small glass. Its step scatters from glass to glass by 0.6 to 1.2 V, depending on the layer, so only the mean of many is a prediction. A state's shares are as the DFT code divides it among the atoms, and another division would give other shares.", "zero_of_the_shifts": "The blank only adds HfO₂ to HfO₂, which should shift nothing, yet its vacuum step lies 0.26 ± 0.05 V from that of the stack with no layer, for an unknown cause. So the zero of these shifts is unsure by about that much, and those from the blank were mostly more negative than the measured ones.", "threshold_shift_of_all_cells_V": {"mean": -0.401, "standard_error": 0.072, "cells": 128, "mean_from_the_stack_with_no_layer": -0.137}, "r2SCAN": {"vacuum_step_hafnia_less_silica_eV": -1.043, "slab_gap_eV": 3.346, "highest_filled_state_shares": {"O": 0.95, "Si": 0.0, "Hf": 0.05, "Y": 0.0, "W": 0.0}, "lowest_empty_state_shares": {"O": 0.38, "Si": 0.01, "Hf": 0.03, "Y": 0.03, "W": 0.55}, "threshold_shift_V": -0.458, "largest_force_left_eV_per_angstrom": 0.053, "dopants": {"W": {"effective_coordination_number": 4.27, "oxygen_bond_angstrom": 1.813, "share_of_its_oxygens_on_Si": 0.11, "share_of_its_oxygens_on_Hf": 0.33}, "Y": {"effective_coordination_number": 5.72, "oxygen_bond_angstrom": 2.302, "share_of_its_oxygens_on_Si": 0.2, "share_of_its_oxygens_on_Hf": 0.73}}, "Si_O_Si_bridges": 43, "oxygens_on_one_Si": 10, "O_O_bonds": 0}, "structure_from_the_learned_potentials": {"cell_angstrom": [10.5, 10.5, 30.0], "elements": "O Si O O O O Si O O O Si O O O Si O O Si O Si O Si O O O Si O Si Si O Si Si O O O O Si O O O O O Si O O O O O Si Si Si Si O O O O O O O O Si O O Si Si Si O O Si O Si O O Hf O Hf Hf Hf Hf O Hf O Hf Hf O O Hf O Hf O Hf O Hf O O Hf O O O Hf O Hf O O O O O O O O O O Hf O O O O O O O O O O O Hf Hf Hf O Hf O O Hf O O O O Hf O Hf O Hf O O O Y O O Y Y O O O Y W O O O O Y O O O O W O Y O", "tags": "01010000100110100100010101110100001000111101111011010101101111101001001111221122122112121211222211111221222112212122211112221221111212111222212111111111111111111111111", "positions_angstrom": [[2.121, 7.28, 5.36], [6.207, 8.605, 10.069], [10.264, 1.556, 8.094], [5.266, 3.015, 12.691], [2.691, 8.242, 7.849], [8.355, 8.876, 6.914], [4.831, 10.38, 6.243], [0.05, 10.174, 6.134], [8.353, 8.82, 13.529], [6.27, 8.581, 8.482], [0.687, 0.964, 6.871], [2.352, 9.334, 11.6], [1.134, 2.605, 10.24], [10.127, 7.461, 5.731], [1.523, 7.935, 11.511], [0.096, 8.623, 8.146], [5.405, 4.219, 6.509], [6.074, 5.568, 10.183], [1.073, 3.748, 7.699], [0.381, 2.865, 8.854], [3.674, 9.359, 5.665], [8.498, 3.413, 10.423], [3.021, 3.514, 5.836], [0.054, 9.87, 13.999], [0.8, 4.905, 5.376], [5.046, 4.633, 12.801], [6.192, 5.41, 13.611], [5.429, 1.466, 13.055], [0.868, 6.426, 5.943], [4.954, 5.16, 11.264], [1.425, 3.586, 6.124], [3.498, 0.993, 8.466], [4.831, 1.484, 5.769], [4.603, 10.494, 7.836], [7.21, 9.764, 10.578], [6.742, 6.724, 6.752], [9.913, 8.779, 6.684], [4.023, 2.496, 8.068], [3.357, 0.71, 10.026], [1.383, 4.577, 11.882], [9.272, 0.134, 11.822], [7.329, 4.536, 10.35], [6.857, 8.356, 6.996], [2.111, 6.929, 12.626], [10.465, 8.246, 11.837], [9.493, 3.685, 9.187], [6.587, 7.091, 10.546], [1.055, 6.288, 7.562], [2.089, 5.368, 13.089], [4.752, 7.476, 16.601], [1.317, 7.613, 8.452], [9.7, 9.335, 12.71], [0.813, 2.128, 5.721], [6.904, 0.916, 12.63], [2.126, 0.716, 7.613], [4.308, 0.46, 12.399], [1.106, 2.138, 12.854], [6.137, 9.443, 6.0], [7.832, 1.906, 10.383], [1.535, 7.322, 10.017], [3.7, 10.109, 11.158], [9.502, 3.408, 11.719], [3.58, 4.89, 13.452], [5.452, 5.758, 7.123], [7.799, 0.579, 11.306], [3.242, 7.932, 6.331], [4.287, 6.706, 6.516], [4.736, 8.985, 10.637], [4.372, 2.923, 6.525], [5.309, 5.519, 8.729], [0.636, 3.142, 11.724], [6.397, 9.733, 18.796], [5.625, 1.684, 19.622], [9.897, 2.123, 17.28], [2.515, 3.408, 22.619], [4.265, 4.822, 23.105], [4.269, 5.726, 19.003], [9.655, 3.302, 20.454], [4.265, 10.069, 23.119], [6.019, 5.934, 22.825], [6.296, 8.568, 20.574], [9.514, 3.404, 22.623], [0.765, 4.819, 23.105], [4.282, 0.063, 19.044], [0.935, 9.854, 21.007], [2.514, 0.682, 22.823], [9.357, 6.303, 20.426], [4.264, 8.695, 24.59], [0.991, 0.671, 19.521], [7.761, 3.446, 24.578], [8.73, 10.152, 15.156], [3.478, 3.751, 18.156], [9.516, 2.153, 24.207], [2.514, 8.656, 22.635], [4.261, 3.45, 24.576], [0.766, 10.067, 23.119], [6.944, 9.552, 15.867], [4.504, 1.074, 17.127], [0.637, 2.027, 20.989], [2.031, 8.151, 20.48], [4.872, 7.986, 15.028], [7.767, 4.82, 23.109], [0.764, 6.254, 24.636], [7.642, 10.076, 21.007], [4.265, 1.011, 24.636], [6.012, 3.409, 22.621], [6.012, 8.657, 22.636], [7.994, 2.419, 17.874], [7.845, 4.796, 21.08], [0.766, 1.009, 24.637], [0.768, 3.448, 24.576], [9.772, 4.094, 16.268], [2.515, 7.4, 24.214], [7.903, 7.533, 19.768], [7.77, 6.253, 24.639], [9.515, 0.676, 22.828], [6.017, 0.682, 22.825], [2.902, 1.419, 19.553], [9.506, 0.598, 18.844], [4.405, 8.968, 17.295], [2.748, 10.023, 15.268], [9.516, 5.932, 22.821], [9.513, 8.653, 22.634], [4.265, 6.255, 24.634], [6.179, 3.476, 20.518], [7.764, 10.067, 23.121], [6.015, 2.157, 24.206], [8.545, 6.417, 16.345], [4.724, 10.016, 15.54], [7.911, 2.298, 20.71], [1.189, 5.115, 14.434], [2.516, 2.158, 24.205], [2.648, 6.287, 19.944], [2.514, 5.934, 22.82], [4.426, 9.68, 20.832], [2.837, 2.771, 15.534], [7.574, 0.835, 19.416], [7.765, 1.008, 24.64], [9.516, 7.4, 24.214], [0.765, 8.695, 24.59], [6.017, 7.403, 24.216], [0.48, 2.916, 18.768], [7.76, 8.694, 24.592], [5.156, 7.305, 19.621], [1.314, 1.165, 14.667], [9.271, 6.151, 13.987], [0.294, 7.513, 19.898], [7.842, 8.233, 17.627], [1.415, 9.047, 16.793], [0.659, 6.999, 16.222], [9.57, 1.439, 15.383], [9.56, 9.196, 16.616], [2.295, 3.488, 20.312], [4.117, 2.846, 16.734], [9.167, 4.963, 18.986], [2.323, 9.393, 18.865], [5.541, 3.727, 16.222], [5.28, 1.211, 14.631], [7.167, 7.024, 14.51], [6.077, 4.628, 18.9], [6.241, 6.867, 16.856], [3.678, 6.441, 17.155], [4.34, 4.392, 20.854], [10.201, 5.711, 15.433], [0.998, 0.732, 17.17], [7.607, 4.598, 17.389], [0.461, 4.807, 20.992]]}, "structure_after_r2SCAN": {"cell_angstrom": [10.5, 10.5, 30.0], "elements": "O Si O O O O Si O O O Si O O O Si O O Si O Si O Si O O O Si O Si Si O Si Si O O O O Si O O O O O Si O O O O O Si Si Si Si O O O O O O O O Si O O Si Si Si O O Si O Si O O Hf O Hf Hf Hf Hf O Hf O Hf Hf O O Hf O Hf O Hf O Hf O O Hf O O O Hf O Hf O O O O O O O O O O Hf O O O O O O O O O O O Hf Hf Hf O Hf O O Hf O O O O Hf O Hf O Hf O O O Y O O Y Y O O O Y W O O O O Y O O O O W O Y O", "tags": "01010000100110100100010101110100001000111101111011010101101111101001001111221122122112121211222211111221222112212122211112221221111212111222212111111111111111111111111", "positions_angstrom": [[2.121, 7.28, 5.36], [6.167, 8.615, 10.07], [10.264, 1.556, 8.094], [5.186, 3.028, 12.744], [2.691, 8.242, 7.849], [8.355, 8.876, 6.914], [4.831, 10.38, 6.243], [0.05, 10.174, 6.134], [8.24, 8.85, 13.519], [6.27, 8.581, 8.482], [0.687, 0.964, 6.871], [2.322, 9.359, 11.616], [1.107, 2.614, 10.253], [10.127, 7.461, 5.731], [1.477, 7.972, 11.529], [0.096, 8.623, 8.146], [5.405, 4.219, 6.509], [6.044, 5.574, 10.199], [1.073, 3.748, 7.699], [0.381, 2.865, 8.854], [3.674, 9.359, 5.665], [8.474, 3.427, 10.401], [3.021, 3.514, 5.836], [-0.09, 9.928, 14.062], [0.8, 4.905, 5.376], [4.947, 4.645, 12.838], [6.05, 5.437, 13.694], [5.392, 1.479, 13.082], [0.868, 6.426, 5.943], [4.934, 5.16, 11.289], [1.425, 3.586, 6.124], [3.498, 0.993, 8.466], [4.831, 1.484, 5.769], [4.603, 10.494, 7.836], [7.133, 9.799, 10.592], [6.742, 6.724, 6.752], [9.913, 8.779, 6.684], [4.023, 2.496, 8.068], [3.348, 0.719, 10.024], [1.304, 4.617, 11.876], [9.218, 0.143, 11.821], [7.313, 4.558, 10.34], [6.857, 8.356, 6.996], [2.054, 6.959, 12.64], [10.426, 8.289, 11.89], [9.482, 3.683, 9.171], [6.54, 7.104, 10.56], [1.055, 6.288, 7.562], [1.978, 5.402, 13.107], [4.541, 7.515, 16.621], [1.317, 7.613, 8.452], [9.616, 9.362, 12.749], [0.813, 2.128, 5.721], [6.881, 0.979, 12.635], [2.126, 0.716, 7.613], [4.308, 0.453, 12.394], [1.038, 2.176, 12.869], [6.137, 9.443, 6.0], [7.802, 1.922, 10.361], [1.5, 7.36, 10.03], [3.673, 10.117, 11.161], [9.458, 3.421, 11.706], [3.461, 4.887, 13.451], [5.452, 5.758, 7.123], [7.754, 0.61, 11.305], [3.242, 7.932, 6.331], [4.287, 6.706, 6.516], [4.684, 8.978, 10.616], [4.372, 2.923, 6.525], [5.309, 5.519, 8.729], [0.588, 3.169, 11.724], [6.118, 9.775, 18.82], [5.338, 1.729, 19.625], [9.625, 2.189, 17.299], [2.203, 3.424, 22.651], [3.953, 4.839, 23.137], [3.983, 5.774, 19.046], [9.344, 3.347, 20.48], [3.953, 10.086, 23.15], [5.707, 5.951, 22.856], [6.008, 8.611, 20.596], [9.202, 3.421, 22.655], [0.453, 4.836, 23.137], [3.996, 0.102, 19.064], [0.651, 9.896, 21.026], [2.202, 0.699, 22.854], [9.066, 6.35, 20.49], [3.952, 8.712, 24.622], [0.693, 0.708, 19.538], [7.449, 3.463, 24.609], [8.521, 10.195, 15.149], [3.186, 3.804, 18.198], [9.204, 2.17, 24.239], [2.202, 8.672, 22.667], [3.949, 3.467, 24.608], [0.454, 10.084, 23.15], [6.763, 9.53, 15.862], [4.266, 1.113, 17.139], [0.326, 2.058, 21.003], [1.755, 8.21, 20.503], [4.648, 8.037, 15.052], [7.455, 4.836, 23.14], [0.452, 6.27, 24.668], [7.337, 10.119, 21.036], [3.953, 1.028, 24.667], [5.7, 3.426, 22.653], [5.7, 8.674, 22.667], [7.747, 2.517, 17.934], [7.54, 4.826, 21.108], [0.454, 1.026, 24.668], [0.456, 3.465, 24.607], [9.621, 4.142, 16.288], [2.203, 7.417, 24.246], [7.624, 7.583, 19.806], [7.458, 6.27, 24.67], [9.203, 0.693, 22.859], [5.705, 0.699, 22.856], [2.603, 1.456, 19.553], [9.206, 0.609, 18.825], [4.16, 9.005, 17.304], [2.548, 10.148, 15.282], [9.204, 5.949, 22.852], [9.201, 8.67, 22.665], [3.953, 6.272, 24.666], [5.878, 3.511, 20.545], [7.452, 10.084, 23.152], [5.703, 2.174, 24.237], [8.37, 6.464, 16.376], [4.514, 10.062, 15.55], [7.61, 2.329, 20.746], [1.03, 5.194, 14.428], [2.204, 2.175, 24.236], [2.358, 6.338, 19.974], [2.202, 5.951, 22.852], [4.116, 9.708, 20.846], [2.663, 2.83, 15.543], [7.291, 0.875, 19.451], [7.453, 1.025, 24.672], [9.204, 7.417, 24.246], [0.453, 8.712, 24.622], [5.705, 7.42, 24.248], [0.19, 2.956, 18.8], [7.448, 8.711, 24.623], [4.885, 7.357, 19.613], [1.104, 1.276, 14.726], [9.082, 6.192, 14.015], [0.011, 7.545, 19.978], [7.64, 8.299, 17.662], [1.185, 9.134, 16.761], [0.473, 7.057, 16.234], [9.314, 1.494, 15.393], [9.35, 9.247, 16.611], [1.983, 3.526, 20.334], [3.882, 2.897, 16.804], [8.887, 5.029, 19.032], [2.028, 9.431, 18.861], [5.311, 3.764, 16.297], [5.249, 1.188, 14.65], [7.001, 7.087, 14.553], [5.795, 4.673, 18.936], [6.049, 6.932, 16.87], [3.489, 6.452, 17.168], [4.042, 4.427, 20.884], [10.027, 5.758, 15.45], [0.745, 0.816, 17.173], [7.343, 4.696, 17.438], [0.155, 4.836, 21.033]]}, "run_times": ["melt and quench of 2 cells with the learned potential PET-MAD, 64 runs (167 atoms): 2,083 to 6,681 s each on 4 vCPUs (AMD EPYC, Intel Xeon).", "r²SCAN relaxation, 128 runs (167 atoms): 107 to 625 s each on 16 vCPUs (AMD EPYC, Intel Xeon).", "HSE06 single point, 4 runs (167 atoms): 434 to 575 s each on 16 vCPUs (AMD EPYC)."]}